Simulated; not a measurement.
{"material": "amorphous Zr₀.₆La₀.₄O₁.₈ on Ga₂AsSb", "family": "amorphous insulators on silicon, germanium and other cubic channels", "design": {"channel": "Ga2AsSb", "host": "Zr", "guest": "La", "share": 0.4, "nitrogen": 0}, "what": "one periodic stack of amorphous Zr₀.₆La₀.₄O₁.₈ and Ga₂AsSb(001), with two interfaces", "formula": "Ga48La20Zr30As20O102Sb20", "method": "A stack is periodic, with two abrupt interfaces on Ga₂AsSb(001), and has no native oxide, interlayer, hydrogen or fixed charge. Both of the channel's faces end in Ga. The insulator has just enough extra anions to take the electrons of the faces' cut bonds. The channel is an unstrained, ordered cell of eight atoms, and not a random alloy. The insulator was melted and quenched between the faces by the learned potential PET-MAD, with every mass set to 25 u, under restraints that keep the channel whole, its back bonds free of anions, the anions apart and the film unpolarised. Then r²SCAN relaxed it for up to about eight steps at one k-point, with the channel's inner planes held, and lined up the two sides by the potentials at their atoms. The insulator's edges are medians over 6 cells of the glass alone, which PET-MAD quenched and r²SCAN relaxed. They are from PBE0 with 1/ε∞ of exact exchange, in one snapshot of PET-MAD's zero-point and 300 K vibrations. The channel's edges are HSE06's at r²SCAN's lattice, with the valence edge raised as spin–orbit coupling raises r²SCAN's. The code is our DFT code, but for the channel's lattice and spin–orbit shift and the glass's ε∞, which are VASP's.", "check_against_measurements": {"summary": "This method failed its check, against internal photoemission from one group on 12 channels and photoemission from seven groups on silicon. Between channels, a change in the insulator's conduction edge over the channel's valence edge was 0.68 eV off (root mean square), where 0.5 was allowed and predicting no change gives 0.70. A change of insulator was 0.69 eV off for electrons, against 0.64, and 0.87 for holes, against 0.92. Without silica, both were about twice as far off as predicting no change. Against internal photoemission, the conduction edges of insulators other than silica lay 0.5 eV too low on silicon, on average, and 0.5 eV too high on germanium. Barriers for holes were 0.7 eV too high on average, and Al₂O₃'s and HfO₂'s on silicon 0.9 to 2.3 eV too high. Nine of the alloy channels weren't compared, SiGe among them. The channel's gap, which the barrier for electrons subtracts, is unchecked, as are the density, the permittivity and the bonds.", "properties": {}}, "caveats": ["The potential feels no long-range field, and it sets where the ions near the interface end up, and so the interface's dipole. Melting eight pairs again in r²SCAN moved their mean barriers by up to 0.7 eV, and the standard errors leave that out.", "A stack has a gap if r²SCAN gives it over 0.3 eV at its one k-point. The others are averaged in, and the mean is unsound if they are the majority.", "By our own rule, a cell is partly crystallised if its cations' strongest Bragg peak is over half a perfect crystal's. Glassy ones have 0.15 to 0.4 of it, and some lie between.", "The hybrid's gaps of these glasses can miss those of real films by about 2 eV either way. Silica's is 9.9 eV against a measured 8.9 (Afanas'ev and Stesmans, 2000)."], "this_stack": {"electron_barrier_ev": 2.422, "hole_barrier_ev": 2.705, "r2scan_gap_at_one_k_point_ev": 1.381}, "mean_of_all_stacks": {"electron_barrier_ev": 2.282, "hole_barrier_ev": 2.845, "percent_with_a_gap": 90.0}, "partly_crystallised": false, "strongest_bragg_peak_of_the_cations": 0.222, "mean_atom_of_the_channel_faces": {"bonds_to_insulator_anions": 2.0, "bonds_to_insulator_cations": 0.062, "bonds_along_the_face": 0.0, "share_with_under_four_bonds": 0.0}, "largest_force_left_ev_angstrom": 0.081, "quench_ps": 13.8, "structure_from_learned_potential": {"lattice_angstrom": [[11.814, 0.0, 0.0], [0.0, 11.814, 0.0], [0.0, 0.0, 33.105]], "sites_fractional": [["Ga", 0.9742, 0.9719, 0.4455], ["Ga", 0.2452, 0.2705, 0.4336], ["Ga", 0.9875, 0.4687, 0.4503], ["Ga", 0.2639, 0.7988, 0.4416], ["Ga", 0.4869, 0.9783, 0.4446], ["Ga", 0.7768, 0.2807, 0.4489], ["Ga", 0.4783, 0.468, 0.4421], ["Ga", 0.7499, 0.7779, 0.4588], ["As", 0.1118, 0.3824, 0.3955], ["Sb", 0.3746, 0.1224, 0.4], ["As", 0.1165, 0.8804, 0.3993], ["Sb", 0.3704, 0.6306, 0.4038], ["As", 0.6264, 0.3703, 0.4027], ["Sb", 0.8713, 0.1266, 0.403], ["As", 0.6241, 0.8694, 0.4042], ["Sb", 0.8679, 0.6272, 0.4116], ["Ga", 0.0054, 0.2447, 0.3554], ["Ga", 0.2369, 0.0016, 0.3557], ["Ga", 0.0023, 0.7416, 0.3591], ["Ga", 0.2395, 0.506, 0.3562], ["Ga", 0.5122, 0.2482, 0.3567], ["Ga", 0.7367, 0.9995, 0.3583], ["Ga", 0.5102, 0.7475, 0.3578], ["Ga", 0.7426, 0.5046, 0.3597], ["As", 0.125, 0.125, 0.3122], ["Sb", 0.375, 0.375, 0.3122], ["As", 0.125, 0.625, 0.3122], ["Sb", 0.375, 0.875, 0.3122], ["As", 0.625, 0.125, 0.3122], ["Sb", 0.875, 0.375, 0.3122], ["As", 0.625, 0.625, 0.3122], ["Sb", 0.875, 0.875, 0.3122], ["Ga", 0.0087, 0.0, 0.2676], ["Ga", 0.2413, 0.25, 0.2676], ["Ga", 0.0087, 0.5, 0.2676], ["Ga", 0.2413, 0.75, 0.2676], ["Ga", 0.5087, 0.0, 0.2676], ["Ga", 0.7413, 0.25, 0.2676], ["Ga", 0.5087, 0.5, 0.2676], ["Ga", 0.7413, 0.75, 0.2676], ["As", 0.125, 0.375, 0.223], ["Sb", 0.375, 0.125, 0.223], ["As", 0.125, 0.875, 0.223], ["Sb", 0.375, 0.625, 0.223], ["As", 0.625, 0.375, 0.223], ["Sb", 0.875, 0.125, 0.223], ["As", 0.625, 0.875, 0.223], ["Sb", 0.875, 0.625, 0.223], ["Ga", 0.0087, 0.25, 0.1784], ["Ga", 0.2413, 0.0, 0.1784], ["Ga", 0.0087, 0.75, 0.1784], ["Ga", 0.2413, 0.5, 0.1784], ["Ga", 0.5087, 0.25, 0.1784], ["Ga", 0.7413, 0.0, 0.1784], ["Ga", 0.5087, 0.75, 0.1784], ["Ga", 0.7413, 0.5, 0.1784], ["As", 0.125, 0.125, 0.1338], ["Sb", 0.375, 0.375, 0.1338], ["As", 0.125, 0.625, 0.1338], ["Sb", 0.375, 0.875, 0.1338], ["As", 0.625, 0.125, 0.1338], ["Sb", 0.875, 0.375, 0.1338], ["As", 0.625, 0.625, 0.1338], ["Sb", 0.875, 0.875, 0.1338], ["Ga", 0.0119, 0.9993, 0.0879], ["Ga", 0.2375, 0.2544, 0.0887], ["Ga", 0.0027, 0.5044, 0.0864], ["Ga", 0.2465, 0.7425, 0.0898], ["Ga", 0.5114, 0.0001, 0.0896], ["Ga", 0.7559, 0.2372, 0.0883], ["Ga", 0.5119, 0.5016, 0.0872], ["Ga", 0.7453, 0.7428, 0.0871], ["As", 0.1326, 0.3907, 0.0416], ["Sb", 0.3767, 0.1312, 0.0472], ["As", 0.1304, 0.8662, 0.0458], ["Sb", 0.3816, 0.6293, 0.0404], ["As", 0.6472, 0.3691, 0.0438], ["Sb", 0.8918, 0.1239, 0.0373], ["As", 0.6312, 0.8756, 0.0459], ["Sb", 0.8615, 0.6098, 0.0344], ["Ga", 0.0206, 0.2777, 0.9947], ["Ga", 0.2852, 0.9586, 0.0087], ["Ga", 0.0143, 0.7426, 0.0008], ["Ga", 0.2242, 0.5398, 0.9943], ["Ga", 0.5326, 0.2424, 0.0052], ["Ga", 0.7214, 0.016, 1.0], ["Ga", 0.4982, 0.7807, 0.9984], ["Ga", 0.7741, 0.411, 0.9839], ["O", 0.4103, 0.8996, 0.9823], ["O", 0.943, 0.8706, 0.7915], ["O", 0.6778, 0.7321, 0.5065], ["La", 0.9026, 0.0788, 0.6301], ["Zr", 0.314, 0.3263, 0.7533], ["O", 0.2112, 0.41, 0.7017], ["La", 0.7208, 0.6584, 0.9305], ["La", 0.2184, 0.0387, 0.7533], ["O", 0.795, 0.5344, 0.8048], ["La", 0.159, 0.9043, 0.6416], ["O", 0.3639, 0.9018, 0.4689], ["Zr", 0.8246, 0.3455, 0.5435], ["O", 0.6333, 0.4179, 0.7577], ["O", 0.7135, 0.9625, 0.5482], ["La", 0.4532, 0.0733, 0.9387], ["Zr", 0.6207, 0.8156, 0.5659], ["O", 0.2406, 0.4947, 0.6135], ["O", 0.4235, 0.7502, 0.7426], ["Zr", 0.8497, 0.3837, 0.6604], ["O", 0.2337, 0.3064, 0.5536], ["O", 0.1629, 0.2611, 0.4815], ["O", 0.4412, 0.4279, 0.8799], ["O", 0.8924, 0.6052, 0.8906], ["La", 0.8565, 0.7195, 0.8303], ["O", 0.6829, 0.3538, 0.6535], ["Zr", 0.0746, 0.7827, 0.76], ["O", 0.9005, 0.3361, 0.9629], ["O", 0.2488, 0.0301, 0.9611], ["Zr", 0.4875, 0.9844, 0.6498], ["Zr", 0.1883, 0.55, 0.7999], ["Zr", 0.0554, 0.257, 0.8077], ["O", 0.348, 0.0547, 0.6221], ["O", 0.0591, 0.5368, 0.5692], ["O", 0.2993, 0.1828, 0.8963], ["La", 0.5474, 0.5033, 0.8124], ["Zr", 0.3116, 0.728, 0.7017], ["O", 0.2559, 0.068, 0.5431], ["O", 0.2792, 0.5611, 0.5344], ["Zr", 0.8954, 0.6008, 0.5801], ["O", 0.038, 0.3953, 0.6501], ["O", 0.2167, 0.7933, 0.5686], ["O", 0.9578, 0.7993, 0.9523], ["Zr", 0.1357, 0.6605, 0.5293], ["O", 0.7519, 0.204, 0.5786], ["Zr", 0.1165, 0.2466, 0.6829], ["La", 0.063, 0.5746, 0.6852], ["O", 0.1872, 0.8669, 0.7162], ["O", 0.8637, 0.0201, 0.8616], ["O", 0.9797, 0.7202, 0.5418], ["O", 0.5556, 0.1789, 0.8847], ["O", 0.1147, 0.6412, 0.9765], ["O", 0.7712, 0.7311, 0.5841], ["O", 0.6089, 0.6265, 0.873], ["O", 0.484, 0.2857, 0.9542], ["Zr", 0.8147, 0.9001, 0.7494], ["O", 0.9386, 0.7712, 0.7204], ["O", 0.3433, 0.4754, 0.7848], ["O", 0.0545, 0.1492, 0.8601], ["O", 0.2558, 0.1942, 0.7145], ["La", 0.2331, 0.3742, 0.8978], ["Zr", 0.5711, 0.34, 0.9037], ["O", 0.4854, 0.0218, 0.7074], ["La", 0.9141, 0.9037, 0.5433], ["Zr", 0.8812, 0.9184, 0.9162], ["La", 0.4143, 0.138, 0.8332], ["O", 0.3671, 0.8369, 0.6546], ["O", 0.5386, 0.7161, 0.9494], ["O", 0.8682, 0.8783, 0.4719], ["Zr", 0.113, 0.3906, 0.5955], ["O", 0.2577, 0.7583, 0.8907], ["La", 0.3522, 0.6677, 0.6028], ["O", 0.7091, 0.8244, 0.7955], ["O", 0.5826, 0.0225, 0.8194], ["O", 0.0181, 0.3502, 0.8702], ["O", 0.7714, 0.2666, 0.7253], ["O", 0.3766, 0.588, 0.6684], ["Zr", 0.8941, 0.1527, 0.7357], ["Zr", 0.0998, 0.1517, 0.5292], ["O", 0.2293, 0.2201, 0.7989], ["O", 0.1591, 0.8821, 0.8021], ["O", 0.8753, 0.2922, 0.799], ["O", 0.5598, 0.0509, 0.4849], ["O", 0.6071, 0.1142, 0.9854], ["O", 0.5775, 0.1372, 0.6432], ["Zr", 0.6413, 0.1109, 0.5303], ["O", 0.6936, 0.8514, 0.7117], ["Zr", 0.2376, 0.4172, 0.5053], ["La", 0.4083, 0.6329, 0.9006], ["O", 0.6505, 0.3992, 0.5603], ["O", 0.9204, 0.2309, 0.6713], ["Zr", 0.0246, 0.9774, 0.8362], ["O", 0.4481, 0.8639, 0.5536], ["La", 0.0834, 0.6795, 0.9048], ["O", 0.0909, 0.0843, 0.663], ["O", 0.7639, 0.8087, 0.8882], ["O", 0.0198, 0.059, 0.5722], ["Zr", 0.3028, 0.869, 0.8461], ["Zr", 0.6363, 0.5603, 0.5324], ["La", 0.5749, 0.2339, 0.7145], ["O", 0.1768, 0.9768, 0.8709], ["O", 0.8654, 0.4226, 0.5989], ["O", 0.452, 0.2414, 0.7734], ["O", 0.3478, 0.384, 0.4605], ["O", 0.7814, 0.0603, 0.7705], ["O", 0.9907, 0.0568, 0.9293], ["O", 0.2228, 0.2736, 0.6303], ["O", 0.108, 0.4139, 0.7883], ["O", 0.6961, 0.4461, 0.936], ["O", 0.8795, 0.0109, 0.7019], ["Zr", 0.3442, 0.1949, 0.59], ["Zr", 0.9519, 0.2185, 0.9072], ["O", 0.0224, 0.0875, 0.7848], ["O", 0.1724, 0.7092, 0.6544], ["Zr", 0.7975, 0.4151, 0.7606], ["O", 0.002, 0.2885, 0.5526], ["O", 0.4368, 0.3274, 0.6156], ["O", 0.4308, 0.3555, 0.7048], ["O", 0.1969, 0.7839, 0.4922], ["O", 0.8099, 0.5236, 0.5323], ["O", 0.6077, 0.8789, 0.6225], ["O", 0.1847, 0.6482, 0.741], ["La", 0.5321, 0.8961, 0.7594], ["O", 0.1018, 0.2487, 0.9443], ["O", 0.0344, 0.0336, 0.4926], ["O", 0.2117, 0.5429, 0.8593], ["O", 0.0382, 0.2517, 0.7384], ["O", 0.8857, 0.3709, 0.4759], ["La", 0.7276, 0.1464, 0.8344], ["O", 0.546, 0.513, 0.4881], ["O", 0.2767, 0.5095, 0.943], ["O", 0.6474, 0.3686, 0.8467], ["O", 0.8758, 0.4781, 0.7101], ["O", 0.1045, 0.5185, 0.4863], ["O", 0.5446, 0.653, 0.5716], ["O", 0.419, 0.9615, 0.8792], ["O", 0.7967, 0.2482, 0.8923], ["O", 0.0504, 0.6623, 0.8041], ["La", 0.805, 0.7848, 0.6568], ["La", 0.5925, 0.8568, 0.8585], ["Zr", 0.6065, 0.2799, 0.6064], ["O", 0.9063, 0.6156, 0.6406], ["Zr", 0.3035, 0.9024, 0.5298], ["O", 0.7486, 0.955, 0.9504], ["O", 0.9913, 0.8348, 0.8719], ["O", 0.9403, 0.8884, 0.6219], ["O", 0.7362, 0.2293, 0.5004], ["La", 0.8342, 0.4356, 0.865], ["O", 0.4314, 0.7556, 0.8368], ["Zr", 0.3358, 0.4201, 0.6597], ["O", 0.3602, 0.9787, 0.7959], ["O", 0.5076, 0.1736, 0.5623], ["Zr", 0.1669, 0.0874, 0.9159]]}, "structure_after_r2scan": {"lattice_angstrom": [[11.814, 0.0, 0.0], [0.0, 11.814, 0.0], [0.0, 0.0, 33.105]], "sites_fractional": [["Ga", 0.9745, 0.9707, 0.447], ["Ga", 0.2464, 0.2699, 0.4345], ["Ga", 0.9896, 0.4667, 0.4505], ["Ga", 0.2649, 0.7986, 0.4418], ["Ga", 0.4883, 0.9783, 0.4455], ["Ga", 0.7758, 0.2812, 0.449], ["Ga", 0.4784, 0.4682, 0.4425], ["Ga", 0.7517, 0.7775, 0.4599], ["As", 0.1132, 0.3807, 0.3956], ["Sb", 0.3753, 0.1223, 0.4009], ["As", 0.1165, 0.8807, 0.3997], ["Sb", 0.3712, 0.631, 0.4041], ["As", 0.6264, 0.3708, 0.4027], ["Sb", 0.8715, 0.1255, 0.4039], ["As", 0.625, 0.869, 0.4047], ["Sb", 0.8691, 0.6263, 0.4123], ["Ga", 0.0048, 0.2433, 0.3556], ["Ga", 0.2374, 0.0023, 0.356], ["Ga", 0.0024, 0.7414, 0.3593], ["Ga", 0.2402, 0.5066, 0.3564], ["Ga", 0.5116, 0.2478, 0.3567], ["Ga", 0.7366, 0.9996, 0.3586], ["Ga", 0.5106, 0.7477, 0.3578], ["Ga", 0.7428, 0.5055, 0.3599], ["As", 0.125, 0.125, 0.3122], ["Sb", 0.375, 0.375, 0.3122], ["As", 0.125, 0.625, 0.3122], ["Sb", 0.375, 0.875, 0.3122], ["As", 0.625, 0.125, 0.3122], ["Sb", 0.875, 0.375, 0.3122], ["As", 0.625, 0.625, 0.3122], ["Sb", 0.875, 0.875, 0.3122], ["Ga", 0.0087, 0.0, 0.2676], ["Ga", 0.2413, 0.25, 0.2676], ["Ga", 0.0087, 0.5, 0.2676], ["Ga", 0.2413, 0.75, 0.2676], ["Ga", 0.5087, 0.0, 0.2676], ["Ga", 0.7413, 0.25, 0.2676], ["Ga", 0.5087, 0.5, 0.2676], ["Ga", 0.7413, 0.75, 0.2676], ["As", 0.125, 0.375, 0.223], ["Sb", 0.375, 0.125, 0.223], ["As", 0.125, 0.875, 0.223], ["Sb", 0.375, 0.625, 0.223], ["As", 0.625, 0.375, 0.223], ["Sb", 0.875, 0.125, 0.223], ["As", 0.625, 0.875, 0.223], ["Sb", 0.875, 0.625, 0.223], ["Ga", 0.0087, 0.25, 0.1784], ["Ga", 0.2413, 0.0, 0.1784], ["Ga", 0.0087, 0.75, 0.1784], ["Ga", 0.2413, 0.5, 0.1784], ["Ga", 0.5087, 0.25, 0.1784], ["Ga", 0.7413, 0.0, 0.1784], ["Ga", 0.5087, 0.75, 0.1784], ["Ga", 0.7413, 0.5, 0.1784], ["As", 0.125, 0.125, 0.1338], ["Sb", 0.375, 0.375, 0.1338], ["As", 0.125, 0.625, 0.1338], ["Sb", 0.375, 0.875, 0.1338], ["As", 0.625, 0.125, 0.1338], ["Sb", 0.875, 0.375, 0.1338], ["As", 0.625, 0.625, 0.1338], ["Sb", 0.875, 0.875, 0.1338], ["Ga", 0.0118, 0.9997, 0.088], ["Ga", 0.2369, 0.255, 0.0891], ["Ga", 0.0029, 0.5042, 0.0864], ["Ga", 0.2466, 0.7418, 0.09], ["Ga", 0.51, 0.0013, 0.0899], ["Ga", 0.7562, 0.2374, 0.0881], ["Ga", 0.5131, 0.5, 0.0872], ["Ga", 0.7438, 0.7425, 0.0874], ["As", 0.1338, 0.3915, 0.0426], ["Sb", 0.3743, 0.1308, 0.0475], ["As", 0.1292, 0.8657, 0.0468], ["Sb", 0.3821, 0.6283, 0.0413], ["As", 0.6461, 0.3696, 0.0445], ["Sb", 0.8913, 0.1227, 0.0374], ["As", 0.6295, 0.8755, 0.0471], ["Sb", 0.8593, 0.6091, 0.0354], ["Ga", 0.0209, 0.2778, 0.9964], ["Ga", 0.2826, 0.9586, 0.0095], ["Ga", 0.0106, 0.7434, 0.0022], ["Ga", 0.2229, 0.5408, 0.9957], ["Ga", 0.5319, 0.241, 0.0067], ["Ga", 0.7203, 0.0137, 0.001], ["Ga", 0.4969, 0.7804, 0.9993], ["Ga", 0.7746, 0.4144, 0.985], ["O", 0.4095, 0.9003, 0.9846], ["O", 0.9441, 0.8696, 0.7921], ["O", 0.6765, 0.733, 0.5069], ["La", 0.8984, 0.0847, 0.632], ["Zr", 0.311, 0.3301, 0.7558], ["O", 0.2078, 0.4136, 0.7024], ["La", 0.7188, 0.6582, 0.9305], ["La", 0.2181, 0.0411, 0.7542], ["O", 0.7977, 0.5344, 0.806], ["La", 0.1575, 0.9104, 0.6416], ["O", 0.3653, 0.9, 0.469], ["Zr", 0.8271, 0.3445, 0.5423], ["O", 0.6332, 0.4311, 0.7568], ["O", 0.7144, 0.9637, 0.5494], ["La", 0.4514, 0.073, 0.9394], ["Zr", 0.6201, 0.8167, 0.5662], ["O", 0.2378, 0.4983, 0.6157], ["O", 0.421, 0.7568, 0.7431], ["Zr", 0.8521, 0.3979, 0.6586], ["O", 0.2356, 0.3066, 0.5547], ["O", 0.1644, 0.2598, 0.4823], ["O", 0.4405, 0.4254, 0.8817], ["O", 0.8922, 0.6048, 0.8917], ["La", 0.8576, 0.7185, 0.8307], ["O", 0.6866, 0.3561, 0.655], ["Zr", 0.075, 0.7835, 0.7601], ["O", 0.9, 0.3362, 0.9656], ["O", 0.2453, 0.0262, 0.9615], ["Zr", 0.4904, 0.9877, 0.6505], ["Zr", 0.1904, 0.5535, 0.8012], ["Zr", 0.0563, 0.257, 0.8089], ["O", 0.3503, 0.0595, 0.6239], ["O", 0.0588, 0.5389, 0.5708], ["O", 0.2994, 0.1819, 0.8983], ["La", 0.5445, 0.501, 0.8128], ["Zr", 0.3119, 0.7329, 0.7017], ["O", 0.2565, 0.0664, 0.5444], ["O", 0.2765, 0.558, 0.5361], ["Zr", 0.8936, 0.5995, 0.5793], ["O", 0.0379, 0.3939, 0.6495], ["O", 0.218, 0.7936, 0.5683], ["O", 0.9564, 0.7996, 0.9538], ["Zr", 0.1348, 0.6597, 0.5293], ["O", 0.7522, 0.206, 0.5785], ["Zr", 0.1139, 0.2509, 0.6845], ["La", 0.0685, 0.5753, 0.6841], ["O", 0.1851, 0.8706, 0.7166], ["O", 0.8636, 0.0185, 0.8626], ["O", 0.9804, 0.7214, 0.5431], ["O", 0.5565, 0.1766, 0.8865], ["O", 0.1118, 0.6413, 0.9794], ["O", 0.7713, 0.7298, 0.5845], ["O", 0.6084, 0.6252, 0.8736], ["O", 0.4868, 0.2852, 0.9558], ["Zr", 0.8159, 0.8987, 0.7497], ["O", 0.9381, 0.7718, 0.7207], ["O", 0.3457, 0.4808, 0.7862], ["O", 0.0529, 0.1493, 0.8617], ["O", 0.2537, 0.1997, 0.7163], ["La", 0.2326, 0.374, 0.899], ["Zr", 0.5721, 0.3383, 0.9048], ["O", 0.489, 0.0277, 0.708], ["La", 0.9141, 0.9041, 0.5455], ["Zr", 0.88, 0.919, 0.917], ["La", 0.4147, 0.1386, 0.8342], ["O", 0.368, 0.8407, 0.6553], ["O", 0.5357, 0.7144, 0.9507], ["O", 0.8685, 0.8779, 0.4731], ["Zr", 0.1161, 0.3915, 0.5955], ["O", 0.2562, 0.7606, 0.8922], ["La", 0.3516, 0.6697, 0.6031], ["O", 0.7088, 0.8227, 0.7951], ["O", 0.583, 0.0246, 0.8192], ["O", 0.0204, 0.3511, 0.8731], ["O", 0.7615, 0.2594, 0.7336], ["O", 0.3747, 0.5917, 0.6693], ["Zr", 0.8928, 0.1532, 0.7373], ["Zr", 0.1012, 0.1498, 0.5303], ["O", 0.2312, 0.2188, 0.8005], ["O", 0.1596, 0.8808, 0.8027], ["O", 0.8797, 0.297, 0.802], ["O", 0.5603, 0.049, 0.4864], ["O", 0.6056, 0.112, 0.9876], ["O", 0.581, 0.1392, 0.6435], ["Zr", 0.6414, 0.1123, 0.5313], ["O", 0.6942, 0.8507, 0.7115], ["Zr", 0.2385, 0.4157, 0.5055], ["La", 0.4051, 0.6322, 0.9011], ["O", 0.6499, 0.4029, 0.5616], ["O", 0.9116, 0.2392, 0.6742], ["Zr", 0.0243, 0.9774, 0.837], ["O", 0.4489, 0.866, 0.5542], ["La", 0.0827, 0.6792, 0.9068], ["O", 0.0872, 0.0893, 0.665], ["O", 0.7621, 0.8091, 0.8886], ["O", 0.021, 0.0605, 0.5741], ["Zr", 0.3018, 0.8689, 0.8468], ["Zr", 0.6356, 0.5608, 0.5327], ["La", 0.5716, 0.2395, 0.7152], ["O", 0.1763, 0.9769, 0.8715], ["O", 0.8658, 0.4219, 0.5968], ["O", 0.4526, 0.2507, 0.7759], ["O", 0.3492, 0.3831, 0.4609], ["O", 0.7882, 0.0552, 0.7731], ["O", 0.9887, 0.0571, 0.9309], ["O", 0.2241, 0.2761, 0.6317], ["O", 0.1188, 0.4117, 0.7904], ["O", 0.6957, 0.4454, 0.9371], ["O", 0.8757, 0.0135, 0.7026], ["Zr", 0.3467, 0.1982, 0.5912], ["Zr", 0.9527, 0.2214, 0.9094], ["O", 0.0249, 0.0875, 0.786], ["O", 0.1708, 0.7159, 0.6542], ["Zr", 0.7965, 0.4168, 0.7615], ["O", 0.0032, 0.2897, 0.552], ["O", 0.4394, 0.3296, 0.6181], ["O", 0.427, 0.3619, 0.7072], ["O", 0.198, 0.7811, 0.492], ["O", 0.8102, 0.5243, 0.5315], ["O", 0.6086, 0.8791, 0.6229], ["O", 0.1843, 0.6498, 0.7407], ["La", 0.5338, 0.9002, 0.7593], ["O", 0.1025, 0.2488, 0.947], ["O", 0.0349, 0.0317, 0.4942], ["O", 0.2131, 0.5455, 0.8607], ["O", 0.0374, 0.2529, 0.7404], ["O", 0.8868, 0.3692, 0.4758], ["La", 0.7283, 0.1479, 0.8351], ["O", 0.5447, 0.5105, 0.4889], ["O", 0.2711, 0.5115, 0.9442], ["O", 0.6469, 0.3647, 0.8473], ["O", 0.8793, 0.476, 0.7121], ["O", 0.1049, 0.518, 0.4867], ["O", 0.5441, 0.6539, 0.5721], ["O", 0.4203, 0.9592, 0.8801], ["O", 0.7968, 0.2478, 0.8948], ["O", 0.0514, 0.6622, 0.8044], ["La", 0.8022, 0.7826, 0.6574], ["La", 0.5924, 0.8549, 0.8576], ["Zr", 0.6097, 0.2842, 0.6071], ["O", 0.8958, 0.6004, 0.6417], ["Zr", 0.3044, 0.9024, 0.5297], ["O", 0.7467, 0.9486, 0.9523], ["O", 0.9916, 0.835, 0.8735], ["O", 0.9354, 0.8915, 0.6231], ["O", 0.7332, 0.2319, 0.5004], ["La", 0.8348, 0.4345, 0.8655], ["O", 0.4286, 0.7534, 0.8377], ["Zr", 0.3356, 0.4225, 0.6613], ["O", 0.36, 0.9795, 0.797], ["O", 0.5089, 0.1777, 0.5634], ["Zr", 0.1647, 0.0873, 0.9166]]}, "definitions": "The barrier for holes is the channel's valence edge less the insulator's, and that for electrons is the insulator's conduction edge less the channel's. By our own rule, the glass's valence edge passes over one filled level for every 20 anions, which in oxides usually puts it 0.2 to 0.7 eV under the highest, and with nitrogen can put it further. Its conduction edge passes over up to as many empty levels that are spread over fewer than ten atoms.", "run_times": ["r²SCAN and HSE06 on the channel's crystal in our DFT code (8 atoms): 91 s on 16 vCPUs (AMD EPYC).", "melt, quench and vibrations of the glass with PET-MAD, 6 runs (98 atoms): 708 to 824 s each on 4 vCPUs (Intel Xeon).", "r²SCAN relaxation of the glass in our DFT code, 6 runs (98 atoms): 171 to 575 s each on 16 vCPUs (AMD EPYC, Intel Xeon).", "levels of the glass in our DFT code, once with HSE06 and twice with dielectric-dependent PBE0, 6 runs (98 atoms): 228 to 655 s each on 16 vCPUs (AMD EPYC, Intel Xeon).", "melt and quench of the insulator on the channel with PET-MAD, 10 runs (240 atoms): 626 to 1,362 s each on 16 vCPUs (AMD EPYC, Intel Xeon).", "r²SCAN relaxation of the stack in our DFT code, 10 runs (240 atoms): 309 to 673 s each on 16 vCPUs (AMD EPYC, Intel Xeon)."]}